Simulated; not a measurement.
{"formula": "C2H8B2F6LiNO", "space_group": "Cmcm", "property": "refractive index and optical absorption", "method": {"name": "r²SCAN+rVV10 by independent particles, moved to HSE06's gap, without excitons, local fields, phonons or spin–orbit coupling", "program": "dft", "known_error": "In our tests on 54 crystals with direct gaps over 1.2 eV, it missed the refractive index measured below the gap by 3% on average, while Abbe numbers were about a quarter too high, and absorption near the edge was often only half the measured."}, "notes": ["Local fields would lower the index and the absorption most for light polarised perpendicular to its chains.", "The onsets share the error of HSE06's gap. In our tests on 19 crystals other than halides to which it gave over 6 eV, HSE06 missed the measured gap, mostly an edge of absorption, by 0.65 eV on average, and was usually too narrow.", "The remaining notes are on the crystal's structure and ground state.", "The gap in r²SCAN+rVV10 is typically 20 to 30% too narrow, by our tests."], "structure": {"cell": {"a": 8.963, "b": 11.374, "c": 7.402}, "sites": [["Li", "4a", 0, 0, 0], ["B", "8g", 0.1478, 0.1831, 0.25], ["C", "8f", 0, 0.3382, 0.087], ["O", "4c", 0, 0.9167, 0.25], ["N", "4c", 0, 0.2607, 0.25], ["H", "8f", 0, 0.2845, 0.5342], ["H", "8g", 0.0859, 0.8648, 0.25], ["H", "16h", 0.0998, 0.3928, 0.0886], ["F", "8g", 0.2286, 0.7571, 0.25], ["F", "16h", 0.1508, 0.1126, 0.0953]], "relaxed_in": "r²SCAN+rVV10", "starting_structure": "a measured one from the Crystallography Open Database"}, "values": {"refractive_index_at_long_wavelengths": 1.41, "electronic_permittivity": 2.0, "refractive_index_at_589_nm": 1.42, "refractive_index_at_589_nm_by_polarisation": {"along a": 1.41, "along b": 1.42, "along c": 1.42}, "birefringence_at_long_wavelengths": 0.007, "birefringence_at_589_nm": 0.008, "abbe_number": 110, "onset_of_direct_absorption_at_1_per_μm_eV": 9.33, "onset_above_band_gap_eV": 0.31, "onset_of_direct_absorption_at_10_per_μm_eV": 10.37, "direct_absorption_at_589_nm_per_μm": 0, "efficiency_of_an_ideal_solar_cell_0.5_μm_thick_by_direct_absorption_percent": 0.0}, "ground_state": {"method": "r²SCAN+rVV10", "program": "dft", "energy_above_hull_meV_per_atom": 86, "magnetic_order": "none"}, "notes_on_the_results": {"notes": ["Every transition is moved up by 1.23 eV, which makes the least direct gap 9.01 eV, as in HSE06. That is also its band gap.", "The transition across r²SCAN+rVV10's least direct gap, at Γ, is forbidden or nearly so: its Kane energy 2|p|²/m is under 0.01 eV. The first transition at that point whose mean Kane energy is 1 eV or more lies 1.58 eV higher.", "Direct absorption that is under 1 per μm, but can still matter in a thick piece, begins at the least direct gap of 9.01 eV.", "Some polarisation reaches 1 per μm at 9.24 eV, and at 9.54 eV all of them do, a spread of 0.31 eV. By axis, it is first reached at 9.24 eV along a, 9.54 eV along b and 9.33 eV along c.", "Up to 16 eV, the mean ε₂, smoothed, has peaks of 1.4 at 12.6 eV and 3.2 at 15.3 eV."]}, "run_times": {"this_property": ["HSE06 single point with band energies (42 atoms, 3×3×3 k-mesh, bands at 5 k-points): 28 s on 16 vCPUs (AMD EPYC).", "r²SCAN+rVV10 single point with independent-particle optics, 2 runs (42 atoms, 48 k-points): 16 s (1 k-point for the optics, 81 empty bands) and 1.8 min (113 empty bands) on 16 vCPUs (AMD EPYC).", "Together these used 40 vCPU-minutes."]}}